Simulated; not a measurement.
{"formula": "YSeS", "space_group": "Immm", "property": "relaxed structure and formation energy", "method": {"name": "r²SCAN", "program": "dft", "known_error": "On compounds other than oxides and halides in our tests, it missed measured formation enthalpies by 0.06 eV per atom and volumes by 1.6% on average. Its competing phases and elements may have used one too. Put on one zero, their energies agreed within 0.13 meV per atom in nine of ten, but about one magnetic run in fifty ended in another state."}, "notes": ["A learned potential took the relaxation's first steps, and DFT finished it. No distortion of lower symmetry was looked for, except any that an order of spins or orbitals brings, so the crystal may be unstable against one.", "The hull is built from a list of measured and predicted phases of these elements, in the same method. Most of those were relaxed by a learned potential and then loosely by DFT, which in a few left the potential's cell as it was.", "In our tests the cohesive energies of 22 transition metals missed by 0.4 eV per atom on average, and a compound carries its elements' errors in proportion.", "The formation energy is relative to hcp Y (ferromagnetic in r²SCAN, unlike the real metal; the moments lower that metal by about 40 meV per Y atom), trigonal Se and orthorhombic S₈."], "values": {"formation_energy_eV_per_atom": -1.934, "energy_above_hull_meV_per_atom": 16, "cohesive_energy_eV_per_atom": 5.13, "band_gap_eV": 0.71, "gap_is_direct": false, "least_direct_gap_eV": 1.06, "density_g_per_cm3": 4.61, "volume_Å3_per_atom": 23.98, "magnetic_order": "none", "dimensions_of_bonding": 3, "is_polar": false, "nearest_neighbours_Å": {"Se–Se": 2.39, "Y–S": 2.67}, "neighbours": {"Y": "4 S (2 at 2.67 and 2 at 2.81 Å) and 4 Se at 3.11 Å", "Se": "1 Se at 2.39 Å and 4 Y at 3.11 Å", "S": "4 Y (2 at 2.67 and 2 at 2.81 Å)"}, "lowest_mixture_of_other_formulas": [{"formula": "Y2SeS2", "space_group": "Immm", "share_of_atoms": 0.833, "formation_energy_eV_per_atom": -2.339, "structure_is_by_analogy": true}, {"formula": "Se", "share_of_atoms": 0.167}], "energy_above_that_mixture_meV_per_atom": 16}, "structure": {"cell": {"a": 4.036, "b": 5.431, "c": 13.13}, "sites": [["Y", "4i", 0, 0, 0.3449], ["Se", "4g", 0, 0.2801, 0], ["S", "4j", 0.5, 0, 0.2116]], "relaxed_in": "r²SCAN", "before_relaxation": {"source": "a calculated one from the Alexandria database", "space_group": "Immm", "cell": {"a": 4.049, "b": 5.442, "c": 13.184}, "sites": [["Y", "4i", 0, 0, 0.3448], ["Se", "4g", 0, 0.2781, 0], ["S", "4j", 0.5, 0, 0.2117]]}}, "notes_on_the_results": {"notes": ["Through its 4 Se and 4 S, Y shares faces with 3 Y, edges with 6 Y, and corners with 2 Y.", "An estimate puts this formula's other structure higher. It rests on a stored DFT result in the DFT code's r²SCAN+rVV10, shifted by a fit to the scale of the DFT code's r²SCAN. Only the shift depends on a structure that a learned potential relaxed. The nearest is in space group P2_1/c, and is estimated to lie about 35 meV per atom higher.", "The relaxed crystal is itself among the listed phases, one from Alexandria.", "No moments survive from a start with parallel spins.", "The band gap is indirect, from the zone-boundary point k = (0, 0, 1) to a point near k = (0, 0.5, 0). The least direct gap lies at a point near k = (0, 0.5, 0). Here k is in the reciprocal axes of the conventional cell.", "At its size, the gap in r²SCAN is typically 20 to 40% too narrow, by our tests, and can be under half the real one."]}, "run_times": {"relaxation_and_ground_state": ["The learned potential PET-MAD, first guess at the structure, which DFT may not use (6 atoms): 15 s on 4 vCPUs (AMD EPYC).", "r²SCAN single point, 3 runs (6 atoms): from 8 s (72 k-points, spin-polarised) to 22 s (384 k-points) on 4 vCPUs, summing to 42 s.", "r²SCAN relaxation (6 atoms, 144 k-points, 5 steps): 4 s on 16 vCPUs (AMD EPYC).", "r²SCAN single point with band energies, 3 runs (6 atoms, 200 k-points): from 5 s (bands at 24 k-points) to 15 s (bands at 166 k-points) on 4 vCPUs, summing to 26 s.", "Together these used 6.6 vCPU-minutes."]}}